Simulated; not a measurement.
{"formula": "CaAs", "space_group": "P-62m", "property": "point defect", "of": {"defect": "interstitial H"}, "method": {"name": "r²SCAN+rVV10 supercell at one k-point, searched from several starting structures in PBEsol, corrected for its size, and set against HSE06's band edges", "program": "VASP 6.6.1, with our DFT code for the band edges and the permittivity, and pydefect 0.10.1 for the correction", "known_error": "Hydrogen's levels were 0.07 eV from measured ones on average in eight semiconductors; formation energies were 0.5 eV off for Schottky and Frenkel pairs, nearly all in halides, and a like calculation of neutral oxygen vacancies was 0.8 eV off; those tests had no host whose gap r²SCAN closes."}, "notes": ["H₂ is taken as no richer than at 1000 K and 1 bar, and all else is at 0 K.", "Only its likeliest places were calculated, so a lower one may have been missed. Only the nearest neighbours are listed, so longer bonds may be left out."], "caution": "Some of these results are doubtful; see the notes after them.", "values": {"host_band_gap_eV": 0.39, "stable_charges": [0, -1], "transition_levels": [{"charges": "0/-1", "above_valence_band_eV": 0.05, "below_conduction_band_eV": 0.34, "kind": "shallow acceptor"}], "formation_energy_with_fermi_level_at_valence_band_top_eV": {"+1": 1.28, "0": 0.81, "-1": 0.86}, "formation_energy_with_fermi_level_in_mid_gap_eV": 0.67, "growth_for_these_energies": {"favours_the_defect": "most", "chemical_potentials_from_elements_at_0_K_eV": {"H": -0.71}, "in_equilibrium_with": ["H₂ gas at 1000 K and 1 bar"]}}, "structure": {"cell": {"a": 7.831, "c": 5.884}, "sites": [["Ca", "3f", 0.3156, 0, 0], ["Ca", "3g", 0.6496, 0, 0.5], ["As", "2e", 0, 0, 0.2879], ["As", "4h", "1/3", "2/3", 0.2171]], "relaxed_in": "r²SCAN+rVV10", "starting_structure": "a measured one from the Crystallography Open Database"}, "ground_state": {"method": "r²SCAN+rVV10", "program": "our DFT code", "energy_above_hull_meV_per_atom": 0, "magnetic_order": "none"}, "notes_on_the_results": {"notes": ["Charges from +1 to −1 were calculated, in a supercell of 48 atoms whose images lie 9.8 Å apart. There, at one mean-value k-point, away from Γ, VASP relaxed 14 defect structures with PBEsol, and then, with r²SCAN+rVV10, the best at each charge that the defect held. A relaxation stops, often at its first step in the second functional, once it is predicted to gain under 4 meV more in the first or 8 meV in the second, and that gain is counted. One that runs out of steps may have up to 50 meV left. The size correction (after Kumagai and Oba) uses a static permittivity of 9.9 to 18.8 by axis. That permittivity may not be converged.", "Aligned by the mean electrostatic potential, HSE06's valence-band top lies 0.15 eV below r²SCAN+rVV10's, and its conduction-band bottom 0.18 eV above r²SCAN+rVV10's, whose gap is 0.06 eV with the supercell's settings. Unless it is said below, a deep level stays put while those edges move, so its depth changes by that edge's shift.", "The level (0/−1) is shallow: no deeper state of its hole was found by a search that began in PBEsol, and a hydrogen-like model with a calculated band mass of 0.51 free-electron masses binds it by roughly 0.046 eV. No positive state was found to be stable in the gap (though the crossing (+1/−1) lies only 0.21 eV inside the valence band).", "At a charge of −1, it has 2 As at 1.74 Å.", "At a charge of +1 it or the atoms near it can rearrange, but the best such structure that was found misses being stable by 0.47 eV where it comes nearest: it has 1 As at 1.59 Å.", "The remaining notes are on the crystal's structure and ground state.", "Learned potentials relaxed some other structures of this formula and put them higher, and DFT didn't calculate them, so one may still be lower.", "In r²SCAN+rVV10, a gap as narrow as this crystal's is often half the real one, or less."]}, "run_times": {"this_property": ["Our DFT code, r²SCAN single point, 2 runs (12 atoms): 14 s (36 k-points) and 25 s (441 k-points) on 4 vCPUs (AMD EPYC).", "Our DFT code, r²SCAN single point with band energies (12 atoms, 96 k-points, bands at 65 k-points): 18 s on 16 vCPUs (AMD EPYC).", "Our DFT code, r²SCAN single point with band energies, 2 runs (12 atoms, 96 k-points): 14 s (bands at 6 k-points) and 22 s (bands at 12 k-points) on 4 vCPUs (AMD EPYC).", "Our DFT code, HSE06 single point with band energies (12 atoms, 80 k-points, bands at 2 k-points): 1.9 min on 16 vCPUs (Intel Xeon).", "Our DFT code, r²SCAN single point with band energies (12 atoms, 80 k-points, bands at 4 k-points): 22 s on 4 vCPUs (Intel Xeon).", "Our DFT code, r²SCAN DFPT Γ-point phonons, permittivity and Born charges with their ground state (12 atoms, 96 k-points, 1,400-point k-mesh for the density and further k-points of its own for the field's response): 6.0 min on 16 vCPUs (Intel Xeon).", "pydefect, finite-size charge corrections, 14 runs: 2 to 3 s each on 4 vCPUs (AMD EPYC), summing to 29 s.", "Its runs, timed or not, include those on the perfect crystal, and any on an element, but not those behind its hull of competing phases."]}}